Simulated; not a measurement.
{"material": "P6₃/mmc Tm(10-10) on I4/mmm TiAl₃(001)", "family": "joints between two conductors", "design": {"substrate": "TiAl3", "film": "Tm", "fit": 1}, "method": "One abrupt interface between two stoichiometric slabs in vacuum, at 0 K, with the film strained to the substrate. Each crystal was relaxed beforehand in r²SCAN+rVV10 in VASP. The learned potential PET-MAD ranked its faces and endings, and with D3 chose the arrangement, and but for a ferromagnet set the film's thinning and inner displacements and each slab's far face, which DFT holds as they are. r²SCAN+rVV10 in our DFT code (PAW, 480 eV, dipole correction) relaxed up to 6 Å on each side of the interface, and the same atoms of each slab alone, for up to three pairs of endings. The values are those of the pair with the highest work of separation less what its two cuts cost in the potential.", "check_against_measurements": {"summary": "The works were compared with published values for 30 pairs. The 6 pairs of solid elements, whose values rest on estimated surface energies, were 0.27 J/m² off (root mean square), but the 24 of a metal on a carbide, nitride or boride, mostly measured as liquid drops and then raised by 28% (the median by which the solid metals' calculated surface energies exceed their liquids' measured surface tensions), were 1.3 J/m² too high on average, and their differences hardly beat predicting none (1.15 against 1.26 J/m²). The work functions of 41 faces, nearly all of elements, were 0.31 eV off, and 0.11 eV too low on average. Works between other compounds, and the distance, are unchecked. About a fifth of the library was added after this comparison: most of its magnets, ordered alloys and semimetals, every crystal of over 24 atoms, and those with Pr, Nd or a noble gas.", "properties": {"work of separation": {"bar": "missed, with an error in a change of 1.18 J/m², against a bar of 0.45 and 1.44 for predicting no change", "least_change_taken_as_resolved": "1.45 J/m²"}, "contact potential": {"bar": "missed, with an error in a change of 0.41 eV, against a bar of 0.30 and 0.82 for predicting no change", "least_change_taken_as_resolved": "0.45 eV"}}}, "known_limit": "Where our DFT code holds a lanthanide's 4f shell in the core, it uses pslibrary's PAW files with an added f projector. That projector was set by agreement with VASP, so a repeat in VASP isn't wholly independent. Where a line on other endings gives only their values, their warnings weren't printed. Such an ending may have a field, charge in its bands, next to no gap or rearranged atoms, as about half of those in a test of junctions did.", "warnings": ["The 4f electrons of Tm are held in the core, as for a trivalent atom.", "Nothing tests whether the two crystals would react, or whether this interface could be grown. Other faces, endings or oxygen contents can give very different values."], "substrate": {"formula": "TiAl3", "space_group": "I4/mmm", "lattice_lengths_A": [3.816, 3.816, 8.548], "face": "(001)", "cells_in_the_ending": 1, "outer_planes_before_relaxing": "Al₂, TiAl at 2.1 Å", "bare_work_function_eV": 4.23}, "film": {"formula": "Tm", "space_group": "P6_3/mmc", "lattice_lengths_A": [3.548, 3.548, 5.491], "face": "(10-10)", "cells_in_the_ending": 1, "outer_planes_before_relaxing": "Tm, Tm at 1.0 Å", "bare_work_function_eV": 3.58}, "fit": "3 cells of Tm(10-10) on 4 of TiAl₃(001), with [0001] along [110], in 58.2 Å² and 72 atoms; the film is strained by +1.4% and −1.7% in the plane and +0.1% along its normal", "values": {"work_of_separation_J_per_m2": 2.77, "shortest_distance_across_A": 2.84, "contact_potential_eV": -0.65}, "standard_errors": {}, "definitions": {"work_of_separation_J_per_m2": "The energy to part the interface into two relaxed slabs, with the film still strained.", "shortest_distance_across_A": "The shortest distance between an atom of the substrate and one of the film.", "contact_potential_eV": "The film's work function less the substrate's, on the bare faces that join."}, "search": ["the learned potential PET-MAD, with D3's dispersion, relaxed 32 placings of 2 pairs of endings, and has a work of separation of 2.85 J/m² for this one", "TiAl₃ ends, before relaxing and in one cell of its face, in Al₂, TiAl at 2.1 Å", "Tm ends, before relaxing and in one cell of its face, in Tm, Tm at 1.0 Å", "the potential has no spin, and was given Y in place of Tm"], "other_endings": ["in the same DFT with TiAl₃ ending in TiAl, Al₂ at 2.1 Å, which ranks 0.10 J/m² behind: contact potential −0.75 eV and work of separation 2.69 J/m²"], "bonding": "shortest distance across 2.84 Å (Tm–Al, the film's atom first); contacts within 1.17 times their covalent radii and 0.7 Å of both atoms' shortest: Tm–Al 34.3 per nm² at 2.84–3.28 Å", "structure": {"cell_A": [[3.816, 3.816, 0.0], [-7.631, 7.631, 0.0], [0.0, 0.0, 38.4]], "symbols": "Ti Al Al Al Ti Al Al Al Ti Al Al Al Ti Al Al Al Ti Al Al Al Ti Al Al Al Ti Al Al Al Ti Al Al Al Ti Al Al Al Ti Al Al Al Ti Al Al Al Ti Al Al Al Tm Tm Tm Tm Tm Tm Tm Tm Tm Tm Tm Tm Tm Tm Tm Tm Tm Tm Tm Tm Tm Tm Tm Tm", "substrate_atoms": 48, "positions_from_the_learned_potential_A": [[-1.91, 5.72, 7.64], [-0.0, 7.63, 7.54], [-1.91, 7.63, 9.69], [-0.0, 5.72, 9.69], [-0.0, 7.63, 11.89], [-1.91, 5.72, 11.83], [0.0, 5.71, 14.0], [-1.9, 7.63, 13.96], [-1.92, 5.73, 16.14], [-3.8, 3.8, 16.08], [-1.91, 7.69, 18.05], [-0.01, 5.74, 18.29], [-1.91, 9.53, 7.64], [-3.82, 7.63, 7.54], [-5.73, 7.63, 9.69], [-3.82, 5.72, 9.69], [-3.82, 7.63, 11.89], [-1.91, 9.54, 11.83], [-3.81, 5.71, 13.96], [-5.73, 7.64, 13.96], [-5.72, 5.72, 16.05], [-3.82, 7.63, 15.98], [-5.73, 7.57, 18.05], [-3.88, 5.73, 18.05], [-5.73, 9.53, 7.64], [-3.82, 11.44, 7.54], [1.9, 3.81, 9.69], [-3.82, 9.54, 9.69], [3.82, 3.82, 11.89], [1.91, 1.91, 11.83], [-3.82, 9.55, 13.96], [1.9, 3.82, 14.0], [-5.71, 9.53, 16.14], [-0.02, 0.02, 16.08], [1.92, 3.8, 18.29], [-3.76, 9.54, 18.05], [1.91, 5.72, 7.64], [-0.0, 3.81, 7.54], [-1.91, 3.81, 9.69], [-0.0, 1.91, 9.69], [-0.0, 3.82, 11.89], [1.91, 5.72, 11.83], [-0.01, 1.92, 14.0], [-1.9, 3.81, 14.0], [1.91, 5.72, 16.19], [-0.0, 3.82, 16.21], [-1.92, 3.83, 18.29], [0.01, 1.89, 18.29], [-4.45, 4.47, 30.86], [-1.27, 5.1, 29.72], [-5.72, 5.74, 27.73], [-2.54, 6.37, 26.64], [-4.47, 4.48, 24.44], [-1.29, 5.12, 23.55], [-5.72, 5.73, 20.84], [-2.36, 6.18, 20.43], [-6.99, 7.01, 30.86], [-3.82, 7.65, 29.72], [-0.64, 0.65, 27.73], [-5.09, 8.92, 26.64], [-6.98, 6.98, 24.44], [-3.82, 7.64, 23.34], [-0.59, 0.59, 21.24], [-5.28, 9.09, 20.43], [-1.9, 1.92, 30.86], [1.27, 2.56, 29.72], [-3.18, 3.19, 27.73], [-0.0, 3.83, 26.64], [-1.91, 1.91, 24.44], [1.29, 2.53, 23.55], [-3.23, 3.23, 21.24], [-0.0, 3.82, 20.71]], "relaxed_positions_A": [[-1.91, 5.72, 7.64], [-0.0, 7.63, 7.54], [-1.91, 7.63, 9.69], [-0.0, 5.72, 9.69], [-0.0, 7.63, 11.89], [-1.91, 5.72, 11.83], [0.0, 5.71, 14.02], [-1.9, 7.62, 13.99], [-1.92, 5.73, 16.17], [-3.8, 3.8, 16.1], [-1.91, 7.69, 18.09], [-0.01, 5.73, 18.3], [-1.91, 9.53, 7.64], [-3.82, 7.63, 7.54], [-5.73, 7.63, 9.69], [-3.82, 5.72, 9.69], [-3.82, 7.63, 11.89], [-1.91, 9.54, 11.83], [-3.81, 5.71, 13.99], [-5.73, 7.64, 13.99], [-5.73, 5.72, 16.09], [-3.82, 7.63, 16.01], [-5.72, 7.57, 18.09], [-3.88, 5.73, 18.09], [-5.73, 9.53, 7.64], [-3.82, 11.44, 7.54], [1.9, 3.81, 9.69], [-3.82, 9.54, 9.69], [3.82, 3.82, 11.89], [1.91, 1.91, 11.83], [-3.82, 9.55, 13.99], [1.9, 3.82, 14.02], [-5.72, 9.53, 16.17], [-0.02, 0.02, 16.1], [1.91, 3.81, 18.3], [-3.76, 9.54, 18.09], [1.91, 5.72, 7.64], [-0.0, 3.81, 7.54], [-1.91, 3.81, 9.69], [-0.0, 1.91, 9.69], [-0.0, 3.82, 11.89], [1.91, 5.72, 11.83], [-0.01, 1.92, 14.02], [-1.9, 3.81, 14.02], [1.91, 5.72, 16.2], [-0.0, 3.82, 16.23], [-1.91, 3.82, 18.3], [0.0, 1.91, 18.3], [-4.45, 4.46, 30.52], [-1.28, 5.09, 29.38], [-5.73, 5.73, 27.39], [-2.55, 6.36, 26.3], [-4.47, 4.48, 24.2], [-1.3, 5.12, 23.43], [-5.73, 5.73, 20.79], [-2.32, 6.13, 20.42], [-6.99, 7.0, 30.52], [-3.82, 7.64, 29.38], [-0.64, 0.64, 27.39], [-5.09, 8.91, 26.3], [-6.98, 6.98, 24.2], [-3.82, 7.63, 23.22], [-0.6, 0.59, 21.19], [-5.32, 9.14, 20.42], [-1.91, 1.91, 30.52], [1.27, 2.55, 29.38], [-3.18, 3.18, 27.39], [-0.0, 3.82, 26.3], [-1.91, 1.91, 24.21], [1.3, 2.52, 23.43], [-3.23, 3.23, 21.19], [-0.0, 3.82, 20.71]], "largest_force_eV_per_A": 0.05}, "run_times": ["structure search with the learned potential PET-MAD and D3 (72 atoms): 136 s on 16 vCPUs (AMD EPYC).", "r²SCAN+rVV10 relaxation of a slab in our DFT code, 5 runs (24 to 72 atoms): 22 to 173 s each on 16 vCPUs (AMD EPYC, Intel Xeon).", "r²SCAN+rVV10 single point of a slab in our DFT code, 5 runs (24 to 72 atoms): 18 to 236 s each on 16 vCPUs (AMD EPYC, Intel Xeon)."]}